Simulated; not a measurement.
{"formula": "Rh4CuAl5", "space_group": "P4/mmm", "property": "electric field gradients and quadrupole couplings", "method": {"name": "r²SCAN", "program": "dft", "known_error": "In our tests on 74 crystals, 83 quadrupole couplings of various elements lay typically 10% from the measured ones, and within 25% four times in five, though small ones can be far off."}, "notes": ["The gradients are for atoms at rest. Vzz is the tensor's principal value of largest size. A coupling is the size of eQVzz/h, for the isotope's tabulated quadrupole moment Q (Stone, IAEA, INDC(NDS)-0833, 2021). A site's number counts its element's sites in the structure's order."], "caution": "Some of these results are doubtful; see the notes after them.", "values": {"sites": {"Rh1": {"Vzz_1e21_V_per_m2": 1.17, "asymmetry": 0.0}, "Rh2": {"Vzz_1e21_V_per_m2": 0.39, "asymmetry": 0.0}, "Cu": {"Vzz_1e21_V_per_m2": -1.35, "asymmetry": 0.0, "Vzz_axis": "along c", "isotope": "63Cu", "quadrupole_coupling_size_MHz": 7.16, "highest_NQR_line_MHz": 3.58}, "Al1": {"Vzz_1e21_V_per_m2": -0.03}, "Al2": {"Vzz_1e21_V_per_m2": -0.39, "asymmetry": 0.0, "isotope": "27Al", "quadrupole_coupling_size_MHz": 1.4, "highest_NQR_line_MHz": 0.42}, "Al3": {"Vzz_1e21_V_per_m2": -0.09, "asymmetry": 0.0, "isotope": "27Al", "quadrupole_coupling_size_MHz": 0.336, "highest_NQR_line_MHz": 0.101}}}, "structure": {"cell": {"a": 2.965, "c": 14.963}, "sites": [["Rh", "2g", 0, 0, 0.1986], ["Rh", "2g", 0, 0, 0.4], ["Cu", "1a", 0, 0, 0], ["Al", "1d", 0.5, 0.5, 0.5], ["Al", "2h", 0.5, 0.5, 0.0988], ["Al", "2h", 0.5, 0.5, 0.299]], "relaxed_in": "r²SCAN", "starting_structure": "a calculated one from the Open Quantum Materials Database"}, "ground_state": {"method": "r²SCAN", "program": "dft", "energy_above_hull_meV_per_atom": 18, "magnetic_order": "none"}, "notes_on_the_results": {"notes": ["At Cu, a coarser mesh of k-points changes the gradient by 7%.", "By Löwdin's projections, Cu's d orbitals hold 9.71 electrons, and dxy + dx²−y² − (dxz + dyz)/2 − dz² is −0.02, with z along the axis of Vzz. These counts move charge from anions to cations, so they compare only between sites with like neighbours, and to about 0.03 electron. A positive imbalance makes Vzz more positive, but uneven p orbitals, which aren't counted, often outweigh it.", "At Rh1, Rh2, Al1, Al2 and Al3, a coarser mesh of k-points may change the gradient by up to a quarter, or by 0.04 × 10²¹ V/m² where it is small.", "At Al1 the asymmetry comes out as 0.00, and 27Al's coupling and highest NQR line as 0.118 and 0.035 MHz. Only Vzz is given as a value, and it shows only that the gradient is near zero, since in a metal so small a one may be mostly the k-mesh's noise."]}, "run_times": {"this_property": ["r²SCAN single point with electric field gradients (10 atoms, 3,136 k-points): 19 s on 16 vCPUs (AMD EPYC).", "r²SCAN single point with electric field gradients (10 atoms, 1,350 k-points): 24 s on 4 vCPUs (AMD EPYC).", "r²SCAN single point (10 atoms, 676 k-points): 16 s on 4 vCPUs (AMD EPYC).", "Together these used 7.7 vCPU-minutes."]}}